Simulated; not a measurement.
{"property": "core-level binding energies and their shifts (XPS)", "molecule": "ZrBr4", "molecule_name": "zirconium tetrabromide", "structure_from": "One conformer of a single free molecule, which r²SCAN+rVV10 in our DFT code relaxed from the learned potential OrbMol's. Some such vapours are largely dimers, and some of these compounds may never have been made.", "series": ["Core levels of compounds of Zr, as free molecules, changing the ligands", "Core levels of the compounds MBr4, as free molecules, changing the central atom M"], "definition": "A binding energy is the energy that takes one electron out of that atom's core shell, with the other electrons relaxed and the nuclei held, as in the main line of an X-ray photoelectron spectrum (XPS). It counts from the vacuum level. A shift is this line less the other, so that a positive one is a higher binding energy. Its initial-state part is the change in the depth of the shell's Kohn–Sham level without a hole, and its final-state part is the rest, which is negative where the hole is better screened. Satellites, multiplets and vibrations are left out.", "method": "Plane-wave PAW DFT in VASP 6.6.1, in r²SCAN, HSE06, RPBE and PBEsol, all on that one structure, with a cutoff of 450 eV, real-space projectors, Gaussian smearing of 0.05 eV and a cube 15 Å wide, with the Coulomb kernel cut off. The PAW files are Zr_sv and Br_GW. Each energy is the difference of two self-consistent total energies, with and without the hole (ΔSCF). The hole is spherical and has no spin, and the rest of the core is frozen. The runs have no spin. The electron leaves the molecule. With a hole the bands' fillings are held, with few or no empty bands, so VASP's warnings of too few bands and of their order are expected. The energy is minimised until a step gains under 3 meV, or for at most 40 steps (twice, if those still gain over 30), in PBEsol from the ground state's orbitals, and then in each other functional from the last one's. That aims at the state which grows out of the ground state, though where the hole pulls an empty level down, electrons can drift into it. Charges are Bader's, from critic2, and count the hole's own. They're only a rough guide to a shift, since a hole makes its atom's basin swell, and the border between two atoms of one element moves easily.", "scale": "The calculation gives only differences, so each functional is made to match one measured line of each element, which no shift depends on: Zr 3d5/2 at 178.8 eV from the Fermi level in zirconium (as given by the X-Ray Data Booklet), with HSE06 made to match r²SCAN on ZrCl4 gas instead; Br 3d5/2 at 77.36 eV in HBr gas (as given by Beach, 1985). ", "known_errors": "Our lab check was on free molecules. r²SCAN missed 90 measured shifts between two gases or two atoms of one by 0.14 eV on average, or 7% of their mean size (HSE06 by 0.16 eV, RPBE by 0.21 eV and PBEsol by 0.17 eV), and by 0.8 at most, and had the right sign in 86 of the 86 of 0.2 eV or more. That met our own marks. It didn't cover all of this molecule's elements. A transition metal's own line in a compound is less sure: r²SCAN missed 6 measured shifts of Ti, Cr, Fe and Co between gases by 0.45 eV on average, or 18% (HSE06 by 0.30 eV). The scale of Zr is set in a metallic crystal, and carries over to other materials less well. On such scales r²SCAN's binding energies of gases were off from measurements by -0.1 to +0.1 eV for Sn, -1.2 to -0.3 eV for Ti, -1.1 to -0.3 eV for Cr, +0.3 to +0.4 eV for Fe and +0.2 to +0.9 eV for Co (at most 0.3%), and no other element was tested. A distance between such a line and another element's has that error too, and shifts between like compounds should be surer. On the molecules by which we chose the PAW files, r²SCAN's shifts differed on average from those of all-electron PySCF, whose whole core relaxes, by 0.05 eV for Zr (2%; 4 molecules; 0.05 eV in the final-state part alone) and 0.08 eV for Br (3%; 4 molecules; 0.01 eV in the final-state part alone). A line also depends on its structure: bonds 0.02 Å shorter moved one molecule's Hf 4f by 0.22 eV.", "second_code": "PySCF repeated the shifts on the same structures, also with a spherical hole that has no spin, but always in the line's own shell, and with the whole core relaxed. Its r²SCAN has all electrons, scalar relativity (X2C), and Dyall's triple-zeta basis, with its core functions on the hole's atom. That missed 84 of our check's measured shifts by 0.14 eV on average, or 7%, where VASP's r²SCAN missed them by 0.13.", "lines": [{"line": "Zr 3d5/2", "atom": "Zr1", "which_is": "Zr bonded to 4 Br", "atoms_like_it_with_itself": 1, "bond_lengths_ang": {"Br": [2.47, 2.47, 2.47, 2.47]}, "binding_energy_eV": {"r²SCAN": 188.8, "HSE06": 188.78, "RPBE": 188.39, "PBEsol": 188.41}, "shifts": [{"from": "free ZrCl4's Zr bonded to 4 Cl", "eV": {"r²SCAN": -0.55, "HSE06": -0.57, "RPBE": -0.6, "PBEsol": -0.55}, "initial-state_part_in_r²SCAN_eV": -0.09, "final-state_part_in_r²SCAN_eV": -0.46}], "that_shift_in_PySCF": {"eV": {"r²SCAN": -0.54}}, "in_r²SCAN": {"bader_charge_without_and_with_the_hole_e": [2.15, 1.98]}}, {"line": "Br 3d5/2", "atom": "Br2", "which_is": "Br bonded to Zr", "atoms_like_it_with_itself": 4, "bond_lengths_ang": {"Zr": [2.47]}, "binding_energy_eV": {"r²SCAN": 76.07, "HSE06": 76.1, "RPBE": 75.98, "PBEsol": 76.07}, "shifts": [{"from": "free HBr's Br bonded to H", "eV": {"r²SCAN": -1.29, "HSE06": -1.26, "RPBE": -1.38, "PBEsol": -1.29}, "initial-state_part_in_r²SCAN_eV": 0.09, "final-state_part_in_r²SCAN_eV": -1.38}], "that_shift_in_PySCF": {"eV": {"r²SCAN": -1.25}}, "in_r²SCAN": {"bader_charge_without_and_with_the_hole_e": [-0.54, 0.14]}}], "agreement_of_the_functionals": {"shifts_whose_sign_they_agree_on": 2, "shifts_whose_sign_they_disagree_on": 0, "their_mean_span": "0.09 eV, or 10% of the shifts' mean size"}, "structure": {"about": "In Å. The atoms with lines are numbered.", "atoms": ["Zr1 0.00 0.00 0.00", "Br2 -0.73 2.33 0.37", "Br -1.63 -1.16 -1.44", "Br 2.21 -0.01 -1.10", "Br 0.16 -1.17 2.17"]}, "run_times": ["a molecule's ground state and core hole in PySCF, in r²SCAN, 2 runs (5 atoms): 127 to 133 s each on 16 vCPUs (Intel Xeon)."]}